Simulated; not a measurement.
{"formula": "Ba2Zr7O16", "space_group": "R-3", "property": "point defect", "of": {"defect": "La on Ba's site"}, "method": {"name": "HSE06 supercell at one k-point, with the atoms held where r²SCAN left them after a search in PBEsol, and corrected for its size", "program": "VASP 6.6.1, with our DFT code for the band gap and the permittivities, and pydefect 0.10.1 for the correction"}, "notes": ["Charges from +1 to −1 were calculated, in a supercell of 75 atoms whose images lie 9.8 Å apart. There, at one mean-value k-point, away from Γ, VASP relaxed ten defect structures with PBEsol, and then, with r²SCAN, the best at each charge that the defect held. A relaxation stops, often at its first step in the second functional, once it is predicted to gain under 4 meV more in the first or 8 meV in the second, and that gain is counted. One that runs out of steps may have up to 50 meV left. The size correction (after Kumagai and Oba) uses a static permittivity of 21 to 24 by axis.", "Only the nearest neighbours are listed, so longer bonds may be left out.", "The remaining notes are on the crystal's structure and ground state.", "The gap in r²SCAN is typically 20 to 30% too narrow, by our tests."], "caution": "Some of these results are doubtful; see the notes after them.", "values": {"host_band_gap_eV": 5.42, "stable_charges": [1, 0], "further_charges_may_be_stable": true, "transition_levels": [{"charges": "+1/0", "above_valence_band_eV": null, "below_conduction_band_eV": null}]}, "structure": {"cell": {"a": 6.479, "c": 27.197}, "sites": [["Ba", "6c", 0, 0, 0.3337], ["Zr", "3a", 0, 0, 0], ["Zr", "18f", 0.0021, 0.3689, 0.8837], ["O", "6c", 0, 0, 0.2342], ["O", "6c", 0, 0, 0.4315], ["O", "18f", 0.0054, 0.2693, 0.9551], ["O", "18f", 0.0132, 0.2889, 0.1374]], "relaxed_in": "r²SCAN", "starting_structure": "a calculated one from the Materials Project"}, "ground_state": {"method": "r²SCAN", "program": "our DFT code", "energy_above_hull_meV_per_atom": 34, "magnetic_order": "none"}, "notes_on_the_results": {"notes": ["VASP then ran HSE06 on two of the defect's structures and on the perfect cell, with the atoms held. Those are the states that were stable in r²SCAN or might become so, with any other spin that lay lowest in PBEsol but that neither of the two could hold, and the hybrid hasn't tested any other charge. The valence-band top is the perfect cell's highest level, moved by r²SCAN's step from its k-point to the true top, and the gap of 5.4 eV is HSE06's by our DFT code.", "As the Fermi level rises through the gap, the defect's charge goes from +1 to 0. (+1/0) isn't settled: at a charge of 0, the search for a trapped electron found only one that has at most a quarter of its orbital on any one atom, and whose depth this method can't give. It isn't known whether the defect can turn negative.", "Counting from the valence-band top, the study from r²SCAN's energies, in the same gap, has (+1/0) not settled.", "At a charge of +1, it has 8 O at 2.50 to 2.65 Å, where Ba had 8 O at 2.66 to 2.71 Å.", "In HSE06 some of the charge is in a band at a charge of 0, so that state is left out.", "Where La has a partly filled d or f shell, its levels are less sure, since its structures and spins come from semilocal functionals, and a hybrid too can misplace such a shell. At a charge of −1 the extra electrons spread widely from each of the search's usual starting structures that settled in PBEsol, whose conduction band lies too low. So four distorted starting structures were relaxed again at a k-point where that band lies 0.10 eV higher. None gave a settled structure with those electrons localised in the gap. A DX centre isn't ruled out.", "These further numbers aren't settled. A state at a charge of 0 isn't counted, since some of the charge is in a band. If it is counted, then by HSE06's own states, at +1 and 0, (+1/0) lies 0.24 eV below the conduction-band bottom. The energy of an electron in a wide orbital depends on the cell. At its one k-point, the perfect crystal's lowest empty level lies 0.04 eV above the conduction-band bottom, and the electron gains up to 0.13 eV by exchange with itself.", "HSE06 often makes so wide a gap too narrow, by a few tenths of an eV or, in the widest, by over 2 eV, so levels may lie further from one edge or both than is given, and one just inside the true gap may be missed."], "on_the_method": {"known_error": "Twenty donors' levels were 0.13 eV from measured ones on average, but the eight deeper than 0.1 eV were 0.3 off and the worst 1.2."}}, "run_times": {"this_property": ["Our DFT code, r²SCAN single point (25 atoms, 32 k-points): 13 s on 4 vCPUs (Intel Xeon Platinum 8259CL).", "Our DFT code, HSE06 single point with band energies (25 atoms, 25 k-points, bands at 4 k-points): 82 s on 16 vCPUs (AMD EPYC).", "Our DFT code, r²SCAN single point with band energies (25 atoms, 81 k-points, bands at 4 k-points): 16 s on 4 vCPUs (AMD EPYC).", "Our DFT code, r²SCAN DFPT Γ-point phonons, permittivity and Born charges with their ground state (25 atoms, 32 k-points, further k-points of its own for the field's response): 55 s on 16 vCPUs (Intel Xeon).", "pydefect, finite-size charge corrections, 15 runs: 2 to 3 s each on 4 vCPUs, summing to 35 s.", "Its runs, timed or not, include those on the perfect crystal, and the semilocal search for the defect's structures."]}}